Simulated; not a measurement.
{"step": "Ru(EtCp)(dmpd)* → Ru(dmpd)* + (EtCp)*", "abbreviations": {"dmpd": "2,4-dimethylpentadienyl, C7H11", "EtCp": "ethylcyclopentadienyl, C7H9"}, "face": "Ru(10-11)", "about": "Part of a network of reactions for the thermal atomic layer deposition of Ru on itself. The slab was cut from the crystal at rev-vdW-DF2's lattice (a = 2.711, c = 4.276 Å), and is 6.5 Å thick, with its lowest 50% of atoms held. In rev-vdW-DF2 its surface energy is 10% above that of the lowest face that was tried, (0001). In rev-vdW-DF2's tests of this slab with Cl, CO and an adatom, a finer k-mesh than the energies' moved an energy of adsorption by up to 0.02 eV (1.0%), a wider cell (where the site was the same) by 0.008 eV (0.4%), and more held layers by 0.09 eV (4.8%), where the percentages are of those energies' mean size.", "method": "Plane-wave PAW DFT in our DFT code. rev-vdW-DF2 made the structures and vibrations, from starts that learned potentials proposed, and r²SCAN+rVV10, optB88-vdW and RPBE are single points on those structures. optB88-vdW is close kin to rev-vdW-DF2, so their agreement shows little, and RPBE has no dispersion, so it binds large fragments too weakly. A star marks what is adsorbed. Each fragment is alone in its cell on a clean face, where a film that grows is crowded and rough. Energies are electronic, with no zero-point energy unless they say so. The slab is Ru96, with its lowest 48 atoms held, in a cell of 1.59 nm² by 27.5 Å, with a dipole correction. Its k-mesh is 2×2 shifted for structures and 2×2 shifted for energies, which are extrapolated from a Gaussian smearing of 0.2 eV. Each energy had a search for lower electronic states. rev-vdW-DF2's also tested for a magnet, and the other methods have spin only where it found one. Wavenumbers are with the slab held still, so by the reduced mass the stretch of a bond to one of its atoms is too low, by up to about half where that atom is much the lighter. Reactants and products are each at their lowest found, and apart, from runs that aren't among those timed here. For a metal complex that any cycle doses, a whole silane, H2, O2, O3 and N2O, that is only among the forms in which it lands from the gas. Free molecules and solids were relaxed in rev-vdW-DF2 too, in cells and meshes of their own, and each method has one cutoff for them and the slab. Atoms count as bonded within 1.22 times the sum of their covalent radii plus 0.1 Å, and hollows of different stacking aren't told apart.", "search": "The learned potential PET-MAD began 64 scans, and refined the lowest, which it also tried at 24 other places. Another learned potential climbed from 32 copies of the lowest tops. DFT tried 2 of the lowest paths, and a lower one may exist. Moves between sites and conformers are taken to be faster than the step. One calculator jumped between all these structures, which is the likely cause of any warning on its trajectory's energy.", "known_errors": ["Against 15 barriers of small molecules on Ru, Rh, Ir and NiAl, derived from measurements (three are those of functionals that match molecular beams, one of them RPBE), the mean absolute error was 0.41 eV (46% of the mean size) in rev-vdW-DF2, 0.50 (55%) in r²SCAN+rVV10, 0.35 (39%) in optB88-vdW and 0.16 (18%) in RPBE. On average rev-vdW-DF2 put the 7 from the gas 0.56 eV (77%) too low, the 5 splittings on the surface 0.29 eV (31%) too low and the 3 recombinations 0.28 eV (22%) too high. In rev-vdW-DF2, 29 differences between them of over 0.2 eV (0.87 on average) were 58% off, and 86% had the right sign. So rev-vdW-DF2 missed our pass mark (0.2 eV and 25%, with differences under 50% off and 85% right in sign). RPBE met it. Trends between faces are barely tested. No measured case had a halogen, a precursor or a large ligand, or was on Mo or a silicide.", "In all 26 whole reactions that were checked against tabulated enthalpies (of metal halides, carbonyls and RuO₄), all four methods put the way from the gaseous precursor to the film too far uphill, by a mean 1.6 to 1.9 eV a molecule (47% to 57% of the mean size). Their spread doesn't show this error, and how it's shared among the steps is unknown.", "A random 162 steps were searched again on PET-MAD alone, about three times as hard and from another seed. In rev-vdW-DF2 its top was over 0.1 eV lower (about 14% of a typical barrier) in 24, and that much higher in 11. Only 10 of the lower ones were converged saddles that lead to the products, and those were at most 0.5 eV lower.", "As a test of the program alone, VASP made r²SCAN+rVV10 single points on the same structures for 1099 steps of smaller fragments without spin. Its barriers differed from our DFT code's by a mean 0.004 eV (0.6% of their mean size), and by at most 0.03."], "outcome": "The top is a saddle that was converged on DFT's forces, with a negative curvature along its mode. DFT relaxations from its two sides gave the structures before and after it. Those could stop at 0.05 eV/Å, so either may be a shelf and no true minimum. It's the highest point of a path of several stages, not all of which DFT followed. The reactants are still whole on both sides of this saddle, so it only changes how they're bound. ", "top_above_the_reactants_eV": {"r²SCAN+rVV10": 1.46, "optB88-vdW": 1.29, "RPBE": 0.95}, "top_above_the_free_molecule_eV": {"r²SCAN+rVV10": -0.83, "optB88-vdW": -0.46, "RPBE": 1.7, "signs": "differ, but only by RPBE's"}, "reaction_energy_eV": {"rev-vdW-DF2": -3.47, "r²SCAN+rVV10": -3.73, "optB88-vdW": -3.28, "RPBE": -2.46, "range": "1.27 eV, 39% of their mean size (0.45 eV without RPBE)", "signs": "agree"}, "rates": {"about": "By transition-state theory, at kT/h over the highest in free energy of the top and the two sides, with no tunnelling, diffusion or count of equivalent paths. Where two fragments meet, a constant is per site, and is to be multiplied by both coverages. The adsorbate's atoms vibrate harmonically on a rigid slab, with imaginary modes and those under 50 cm⁻¹ raised to that, which understates the entropy of what is loosely bound.", "°C": [200, 300, 400], "forward": {"rev-vdW-DF2_zero_point_change_to_the_top_eV": -0.07, "rev-vdW-DF2_prefactor_over_the_top_at_300_°C_per_s": "1.9e+13", "log10_rate_constant_per_s": {"rev-vdW-DF2": [-0.2, 2.2, 3.9], "r²SCAN+rVV10": [-1.5, 1.1, 3.0], "optB88-vdW": [0.3, 2.6, 4.3], "RPBE": [3.8, 5.5, 6.7], "range": [5.3, 4.4, 3.7], "range_without_RPBE": [1.8, 1.5, 1.3]}}, "backward": {"rev-vdW-DF2_zero_point_change_to_the_top_eV": 0.02, "rev-vdW-DF2_prefactor_over_the_top_at_300_°C_per_s": "3.1e+14", "log10_rate_constant_per_s": {"rev-vdW-DF2": [-36.9, -27.9, -21.6], "r²SCAN+rVV10": [-41.0, -31.3, -24.4], "optB88-vdW": [-34.4, -25.9, -19.8], "RPBE": [-22.1, -15.7, -11.2], "range": [18.9, 15.6, 13.2], "range_without_RPBE": [6.6, 5.4, 4.6]}}, "from_the_gas": {"about": "Of an ideal gas that is trapped at every collision, and then either leaves or takes this step, on 15 sites a nm².", "collisions_per_site_and_s_at_10_Pa": [4700.0, 4300.0, 4000.0], "log10_chance_per_collision": {"rev-vdW-DF2": [0.0, -0.1, -0.4], "r²SCAN+rVV10": [0.0, 0.0, 0.0], "optB88-vdW": [0.0, -0.1, -0.5], "RPBE": [-21.6, -18.6, -16.5], "range": [21.6, 18.6, 16.5], "range_without_RPBE": [0.0, 0.1, 0.5]}}}, "in_rev-vdW-DF2": {"apart": {"Ru(EtCp)(dmpd)*": "C to 1 Ru (×5)", "Ru(dmpd)*": "Ru to 5 Ru; C to 2 Ru; H to 1 Ru; C to 1 Ru (×3)", "(EtCp)*": "C to 1 Ru (×3); C to 2 Ru (×2)"}, "along_the_path": {"before": {"eV_against_the_top_on_the_structures_mesh": -1.23, "parting_Ru1–C34_Å": 2.22, "bonded": "C to 1 Ru (×2); C to 2 Ru (×2)"}, "top": {"eV_against_the_top_on_the_structures_mesh": 0.0, "parting_Ru1–C34_Å": 2.17, "bonded": "C to 1 Ru (×2); C to 2 Ru (×2)"}, "after": {"eV_against_the_top_on_the_structures_mesh": -3.04, "parting_Ru1–C34_Å": 3.64, "bonded": "Ru to 4 Ru; C to 1 Ru (×6)"}}, "at_the_top": {"bonds_to_the_slab_Å": {"C28–Ru(s)": [2.19], "C30–Ru(s)": [2.27, 2.31], "C32–Ru(s)": [2.27, 2.3], "C34–Ru(s)": [2.19]}, "own_bonds_Å": {"Ru1–C2": 2.14, "Ru1–C5": 2.11, "C2–C5": 1.43, "C5–C6": 1.51, "Ru1–C10": 2.16, "C5–C10": 1.44, "Ru1–C12": 2.17, "C10–C12": 1.43, "Ru1–C13": 2.12, "C12–C13": 1.44, "C12–C16": 1.5, "C20–C24": 1.53, "C24–C27": 1.5, "C27–C28": 1.42, "C28–C30": 1.47, "Ru1–C32": 2.42, "C30–C32": 1.5, "C32–H33": 1.16, "Ru1–C34": 2.17, "C27–C34": 1.45, "C32–C34": 1.51}, "bader_charge_e": -0.19, "bader_charges_e": {"Ru1": 0.6, "C2": -0.1, "C5": -0.06, "C6": 0.03, "C10": -0.1, "C12": -0.06, "C13": -0.1, "C16": 0.02, "C20": 0.01, "C24": 0.06, "C27": -0.02, "C28": -0.12, "C30": -0.2, "C32": -0.27, "C34": -0.33}, "work_function_eV": {"clean": 5.2, "with_it": 3.73}, "d_band_centre_of_the_bonded_atoms_when_clean_eV": -1.38, "largest_move_of_a_slab_atom_Å": 0.13, "wavenumbers_cm-1": "95i 27 38 44 56 70 89 97 106 128 141 158 168 183 188 200 225 246 289 301 323 366 385 409 413 428 430 437 455 500 516 527 578 584 598 689 728 736 755 758 799 826 841 850 863 869 903 924 940 956 964 976 981 987 992 1006 1010 1039 1041 1046 1111 1135 1176 1184 1213 1236 1261 1276 1330 1336 1347 1355 1362 1366 1392 1400 1410 1412 1430 1434 1436 1441 1444 1460 1475 2334 2641 2800 2863 2877 2905 2916 2929 2949 2956 2982 2989 3008 3012 3014 3022 3039 3068 3089 3093", "structure_Å": "Ru1 0.00 0.00 3.55; C2 -0.15 1.48 5.09; H3 0.66 2.21 5.04; H4 -1.14 1.94 5.24; C5 0.01 0.18 5.66; C6 -1.05 -0.43 6.53; H7 -1.12 -1.52 6.39; H8 -0.82 -0.23 7.59; H9 -2.03 0.02 6.32; C10 1.13 -0.65 5.27; H11 1.12 -1.67 5.67; C12 2.03 -0.41 4.19; C13 1.96 0.81 3.44; H14 2.04 1.79 3.90; H15 2.42 0.77 2.44; C16 2.89 -1.56 3.72; H17 3.92 -1.44 4.09; H18 2.96 -1.55 2.61; H19 2.51 -2.54 4.04; C20 -3.93 1.70 3.36; H21 -2.95 2.03 3.76; H22 -4.02 2.10 2.34; H23 -4.72 2.15 3.97; C24 -4.05 0.18 3.36; H25 -4.00 -0.20 4.40; H26 -5.05 -0.12 2.99; C27 -3.01 -0.57 2.57; C28 -3.07 -1.96 2.29; H29 -3.79 -2.63 2.75; C30 -1.80 -2.38 1.69; H31 -1.39 -3.38 1.96; C32 -0.89 -1.19 1.64; H33 0.20 -1.34 2.02; C34 -1.70 -0.07 2.22; H35 -1.38 1.02 2.30; Ru(s) -3.36 -1.86 0.12; Ru(s) -1.28 -3.55 -0.23; Ru(s) 0.44 -1.44 -0.22; Ru(s) -1.58 0.30 0.06"}}, "notes": ["Ru(EtCp)(dmpd)* is taken as it lands from the gas, with no full bond from its Ru to the slab. A form with one may be much lower, and may be the one in which it lands on another face.", "Whatever has over nine atoms other than H is in a wider cell than the rest. Each energy is taken against its own cell's clean slab.", "In RPBE the reactant lies above the free molecule at this structure, so that method's rates here mean little."], "run_times": ["a search for a fragment's poses with the learned potential PET-MAD (131 atoms): 1,392 s on 16 vCPUs (AMD EPYC).", "a search for a step's saddles with the learned potential PET-MAD (131 atoms): 7,658 s on 16 vCPUs (AMD EPYC).", "rev-vdW-DF2 search for a saddle and its ends in our DFT code, with the learned potential PET-MAD choosing the steps, 3 runs (131 atoms): 3,059 to 20,108 s each on 16 vCPUs (AMD EPYC, Intel Xeon).", "rev-vdW-DF2 relaxation of a slab in our DFT code (96 atoms): 107 s on 16 vCPUs (Intel Xeon).", "rev-vdW-DF2 single point on a slab in our DFT code, with a search for lower electronic states, 3 runs (96 to 131 atoms): 41 to 631 s each on 16 vCPUs (AMD EPYC).", "r²SCAN+rVV10 single point on a slab in our DFT code, with a search for lower electronic states, 2 runs (96 to 131 atoms): 284 to 429 s each on 16 vCPUs (AMD EPYC, Intel Xeon).", "optB88-vdW single point on a slab in our DFT code, with a search for lower electronic states, 2 runs (96 to 131 atoms): 58 to 90 s each on 16 vCPUs (AMD EPYC).", "RPBE single point on a slab in our DFT code, with a search for lower electronic states, 2 runs (96 to 131 atoms): 48 to 67 s each on 16 vCPUs (AMD EPYC).", "searches for saddles and their ends with a learned potential, and not DFT (131 atoms): 51 s on one shared H100.", "rev-vdW-DF2 relaxation of a held top in our DFT code, with the learned potential PET-MAD choosing the steps (131 atoms): 309 s on 16 vCPUs (Intel Xeon).", "rev-vdW-DF2 force constants of an adsorbate by finite differences in our DFT code, 6 runs (131 atoms): 1,471 to 2,443 s each on 16 vCPUs (AMD EPYC, Intel Xeon)."]}